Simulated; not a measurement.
{"formula": "BiSnSe", "space_group": "Cm", "property": "electric field gradients and quadrupole couplings", "method": {"name": "r²SCAN+rVV10", "program": "dft", "known_error": "These runs use's own PAW data, which differ from the ground state's."}, "notes": ["Spin–orbit coupling is left out, which can move the gradients at and beside Bi and Sn. In our tests it moved some heavy elements' by next to nothing, and Bi's in Bi₂Se₃ by over half."], "caution": "Some of these results are doubtful; see the notes after them.", "structure": {"cell": {"a": 14.298, "b": 4.274, "c": 6.258, "beta": 108.29}, "sites": [["Bi", "2a", 0, 0, 0], ["Bi", "2a", 0.3447, 0, 0.8982], ["Sn", "2a", 0.0152, 0, 0.5127], ["Sn", "2a", 0.7004, 0, 0.2456], ["Se", "2a", 0.3313, 0, 0.3981], ["Se", "2a", 0.6487, 0, 0.626]], "relaxed_in": "r²SCAN+rVV10", "starting_structure": "a calculated one from the Alexandria database"}, "values": {"sites": {"Bi1": {"Vzz_1e21_V_per_m2": 3.45, "asymmetry": 0.9, "Vzz_axis": "along b", "isotope": "209Bi", "quadrupole_coupling_size_MHz": 35.2, "highest_NQR_line_MHz": 5.45}, "Bi2": {"Vzz_1e21_V_per_m2": 47.3, "asymmetry": 0.02, "Vzz_axis": "towards a neighbouring Se", "isotope": "209Bi", "quadrupole_coupling_size_MHz": 483, "highest_NQR_line_MHz": 80.4}, "Sn1": {"Vzz_1e21_V_per_m2": -15.7, "asymmetry": 0.14}, "Sn2": {"Vzz_1e21_V_per_m2": -9.51, "asymmetry": 0.22}, "Se1": {"Vzz_1e21_V_per_m2": -6.18, "asymmetry": 0.0}, "Se2": {"Vzz_1e21_V_per_m2": -5.64, "asymmetry": 0.26}}}, "ground_state": {"method": "r²SCAN+rVV10", "program": "dft", "energy_above_hull_meV_per_atom": 66, "magnetic_order": "none"}, "notes_on_the_results": {"notes": ["The gradients are for atoms at rest. Vzz is the tensor's principal value of largest size. A coupling is the size of eQVzz/h, for the isotope's tabulated quadrupole moment Q (Stone, IAEA, INDC(NDS)-0833, 2021, and for Bi arXiv:2503.19488). A site's number counts its element's sites in the structure's order.", "By Löwdin's projections in the DFT code, Bi1's p orbital along the axis of Vzz holds 1.05 electrons, and the two across it 1.08 each on average; Bi2's p orbital along the axis of Vzz holds 0.86 electrons, and the two across it 0.99 each on average. These counts move charge from anions to cations, so they compare only between sites with like neighbours, and to about 0.03 electron. In our tests an imbalance of under 0.2 electron followed the gradient poorly.", "At Sn1, Sn2, Se1 and Se2, a coarser mesh of k-points may change the gradient by up to a quarter, or by 0.04 × 10²¹ V/m² where it is small.", "Where the asymmetry is near 1, Vzz's sign and axis say little.", "The remaining notes are on the crystal's structure and ground state.", "The ground state's bands, in r²SCAN+rVV10, touch or overlap only slightly, and that functional can close a real gap."]}, "run_times": {"this_property": ["r²SCAN+rVV10 single point with electric field gradients (6 atoms, 2,496 k-points): 91 s on 16 vCPUs (Intel Xeon).", "r²SCAN+rVV10 single point with electric field gradients on a coarser k-mesh as a check (6 atoms, 1,125 k-points): 2.1 min on 4 vCPUs (Intel Xeon).", "r²SCAN+rVV10 single point (6 atoms, 243 k-points): 31 s on 4 vCPUs (Intel Xeon).", "Together these used 35 vCPU-minutes."]}}